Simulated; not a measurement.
{"formula": "HgV2O6", "space_group": "Pbca", "property": "band gap", "method": {"name": "HSE06, without phonons or spin–orbit coupling, but for the values that name the coupling", "program": "dft", "known_error": "In our tests on 25 oxides of early transition metals to which it gave 2 to 4 eV, HSE06 missed the measured gap, mostly an edge of absorption, by 0.4 eV on average, and was usually too wide."}, "notes": ["The change that spin–orbit coupling makes to the gap is from HSE06 made self-consistent with it.", "Coordinates of k are in the reciprocal axes of the conventional cell."], "structure": {"cell": {"a": 4.897, "b": 14.412, "c": 5.986}, "sites": [["Hg", "4a", 0, 0, 0], ["V", "8c", 0.0373, 0.1705, 0.4398], ["O", "8c", 0.0612, 0.5967, 0.8768], ["O", "8c", 0.1625, 0.6089, 0.3226], ["O", "8c", 0.2279, 0.2477, 0.0975]], "relaxed_in": "r²SCAN", "starting_structure": "a measured one from the Crystallography Open Database"}, "values": {"band_gap_eV": 3.39, "gap_type": "indirect", "valence_top_at": "Γ", "conduction_bottom_at": "zone-boundary point k = (0, 0, 0.5)", "least_direct_gap_eV": 3.42, "least_direct_gap_at": "Γ", "band_gap_with_spin_orbit_eV": 3.37, "least_direct_gap_with_spin_orbit_eV": 3.4}, "ground_state": {"method": "r²SCAN", "program": "dft", "energy_above_hull_meV_per_atom": 0, "band_gap_eV": 2.27, "band_gap_with_spin_orbit_eV": 2.25, "magnetic_order": "none"}, "run_times": {"this_property": ["HSE06 single point with band energies, 2 runs (36 atoms): 23 s (12 k-points, bands at 1 k-point) and 63 s (30 k-points, bands at 7 k-points) on 16 vCPUs (AMD EPYC).", "HSE06+SOC single point with band energies (36 atoms, 12 k-points, bands at 1 k-point): 2.0 min on 32 vCPUs (AMD EPYC).", "Together these used 87 vCPU-minutes."]}}